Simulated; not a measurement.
{"formula": "Eu(BF4)2", "space_group": "C2/m", "property": "band gap", "method": {"name": "HSE06, without phonons or spin–orbit coupling", "program": "our DFT code", "known_error": "In our tests on three rock-salt chalcogenides of divalent europium, HSE06's gap was 1 to 1.5 eV narrower than the measured one, and we have no test on its other compounds."}, "notes": ["The least direct gap is taken within one spin.", "With divalent europium this gap depends on the code: VASP's is usually about 0.3 eV narrower than our DFT code's.", "HSE06 with spin–orbit coupling isn't set up here for magnets.", "Coordinates of k are in the reciprocal axes of the conventional cell.", "The remaining notes are on the crystal's structure and ground state.", "r²SCAN can make the volume of a compound of divalent Eu 5% too small.", "Going by its formulas, the lowest mixture of competing phases holds more trivalent Eu than the crystal does. r²SCAN binds that ion too weakly, and so puts the crystal too low against that mixture, by up to about 20 meV per atom.", "r²SCAN puts europium's filled 4f states too high, so the real gap may be much wider than r²SCAN's.", "r²SCAN can choose the wrong magnetic order, or give one to a crystal that really has none."], "caution": "The crystal's structure or ground state is in some doubt; see the notes after the results.", "structure": {"cell": {"a": 11.954, "b": 4.895, "c": 4.647, "beta": 111.43}, "sites": [["Eu", "2a", 0, 0, 0], ["B", "4i", 0.347, 0, 0.3979], ["F", "4i", 0.2227, 0, 0.3151], ["F", "4i", 0.403, 0, 0.7241], ["F", "8j", 0.1165, 0.2658, 0.716]], "relaxed_in": "r²SCAN", "starting_structure": "a calculated one, made by putting other elements into a structure from the Materials Project or the Crystallography Open Database and relaxing it with the learned potential PET-OMat"}, "values": {"band_gap_eV": 4.75, "gap_type": "indirect, but nearly direct", "valence_top_at": "zone-boundary point k = (0.5, 0.5, 0)", "conduction_bottom_at": "Γ", "least_direct_gap_eV": 4.77, "least_direct_gap_at": "Γ", "band_gap_with_spin_orbit_eV": null}, "ground_state": {"method": "r²SCAN", "program": "our DFT code", "energy_above_hull_meV_per_atom": 0, "band_gap_eV": 2.22, "magnetic_order": "ferromagnetic", "kind_of_order_is_decided_in_this_method": false}, "notes_on_the_results": {"notes": ["Both edges belong to the majority spin.", "The remaining notes are on the crystal's structure and ground state.", "The magnetic order is undecided, since the lowest states are too close to rank with confidence.", "The gap depends on the order: in r²SCAN and on the same k-points, another state, with opposed spins and no net moment, has a gap that is 0.14 eV wider."]}, "run_times": {"this_property": ["Our DFT code, HSE06 single point with band energies (11 atoms, 60 k-points, bands at 6 k-points, spin-polarised): 27 s on 16 vCPUs (AMD EPYC)."]}}